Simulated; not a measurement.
{"formula": "Ni2GeF8", "space_group": "C2/m", "property": "orbital make-up of the electronic states", "method": {"name": "r²SCAN+U (U = 2.4 eV on Ni), with Löwdin's projections of the states", "program": "our DFT code", "known_error": "In our tests on eleven compounds of Cr to Ni, VASP's U, which acts on other orbitals than our DFT code's, gave the d states 1 to 9 points more of the valence edge, in one made the lowest empty state another band's, and moved the d states' centre up by up to 0.4 eV and the anion's p down by up to 0.6 in the five where those were compared, while another choice of orbitals often changes a share by 10 to 60% of itself."}, "notes": ["Our DFT code projects the states on free atoms' orbitals, made orthogonal by Löwdin's method, and our own script averages over energy, so counts and shares are approximate.", "A shell's centre is the mean energy of the middle 80% of its filled states, over all its element's atoms, and its marks are the means around their 10% and 90% points. Its count includes its share of the bonds, so a formally empty shell has one too.", "What a shell has below the lowest energy that is counted, as in the 2s bands of N, O and F, is left out, so its count can be short.", "Energies are from the valence-band top, and states are counted down to −12 eV, or −17 for Ge 4s. A shell may have gaps between its marks, so its centre is a mean and needn't be a level. Weight in a distant band can pull a mark far out, and the centre too.", "The U lowers the filled states of the shell that it acts on and raises the empty ones, so these figures depend on its size.", "The shares of the highest filled and the lowest empty state are means over any states that are degenerate with them. Those within 0.3 eV can differ, since a flatter band nearby can outweigh that state.", "The rest of the states lies in shells that aren't named, such as most elements' outer s, or in no orbital, as between the atoms. Most metals' empty p shells aren't projected on, so their neighbours' counts and shares take in part of that weight.", "The remaining notes are on the crystal's structure and ground state.", "In our tests on five chlorides and bromides, the gap in r²SCAN with a U was up to 1.5 eV too narrow. We have tested no fluoride, whose gap may be several eV too narrow.", "r²SCAN+U can choose the wrong magnetic order, or give one to a crystal that really has none."], "values": {"filled_shells": {"Ni 3d": {"electrons_per_atom": 8.1, "centre_eV": -1.54, "lower_mark_eV": -4.4, "upper_mark_eV": -0.2}, "Ge 4s": {"electrons_per_atom": 0.5, "centre_eV": -8.03, "lower_mark_eV": -8.2, "upper_mark_eV": -6.9}, "Ge 4p": {"electrons_per_atom": 0.7, "centre_eV": -5.12, "lower_mark_eV": -5.8, "upper_mark_eV": -2.8}, "F 2p": {"electrons_per_atom": 5.6, "centre_eV": -2.8, "lower_mark_eV": -5.3, "upper_mark_eV": -0.9}}, "shares_within_0.3_eV_of_the_valence_band_top_percent": {"Ni 3d": 68, "F 2p": 32, "the rest": 1}, "shares_within_0.3_eV_of_the_conduction_band_bottom_percent": {"Ni 3d": 87, "F 2p": 7, "Ge 4s": 3, "the rest": 4}, "shares_of_the_highest_filled_state_percent": {"Ni 3d": 67, "F 2p": 32}, "shares_of_the_lowest_empty_state_percent": {"Ni 3d": 83, "F 2p": 5, "Ge 4s": 5, "the rest": 7}}, "structure": {"cell": {"a": 8.889, "b": 6.568, "c": 4.193, "beta": 89.7}, "sites": [["Ni", "4i", 0.3803, 0, 0.2429], ["Ge", "2a", 0, 0, 0], ["F", "4i", 0.1585, 0, 0.2634], ["F", "4i", 0.3976, 0, 0.7434], ["F", "8j", 0.0971, 0.1942, 0.7741]], "relaxed_in": "r²SCAN+U (U = 2.4 eV on Ni)", "starting_structure": "a calculated one from the Alexandria database"}, "ground_state": {"method": "r²SCAN+U", "program": "our DFT code", "energy_above_hull_meV_per_atom": 74, "magnetic_order": "antiferromagnetic"}, "run_times": {"this_property": ["Our DFT code, r²SCAN+U single point with density of states (22 atoms, 80 k-points, 891-point k-mesh for the density of states, spin-polarised): 3.9 min on 16 vCPUs (AMD EPYC)."]}}